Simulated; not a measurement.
{"formula": "SbAtBr2", "space_group": "C2/m", "property": "refractive index and optical absorption", "method": {"name": "r²SCAN with spin–orbit coupling, by independent particles, with the shift that would give HSE06's gap without the coupling, and without excitons, local fields or phonons", "program": "dft", "known_error": "In our tests it missed 15 measured gaps of compounds of Tl, Pb or Bi by 0.4 eV on average, mostly too low, and eight refractive indices were 4% too high."}, "notes": ["Each transition is smeared by 0.1 eV, which limits how well an onset is placed.", "Local fields would lower the index and the absorption most for light polarised perpendicular to its layers. In our tests on four layered semiconductors, that index less the one within the layers was 0.2 to 0.6 too high, so a large birefringence may be half the real one, and a small one many times too small or of the wrong sign.", "The remaining notes are on the crystal's structure and ground state.", "Nearly all the compounds of At from which the hull is built are copies of like elements' compounds, so a missing competing phase is likelier than usual.", "Spin–orbit coupling, left out unless a result names it, is strong in At. In our r²SCAN tests it raised four astatides' formation energies by 0.2 eV per At atom, lowered KAtF₄'s by as much, and narrowed the astatides' gaps by up to 0.9 eV.", "The gap of a halide in r²SCAN+rVV10 is typically 25 to 35% too narrow, by our tests.", "With spin–orbit coupling a gap in r²SCAN+rVV10 is usually too narrow, so it needn't be nearer the real one than the gap without."], "caution": "Some of these results are doubtful; see the notes after them.", "values": {"refractive_index_at_long_wavelengths": 2.76, "electronic_permittivity": 7.61, "refractive_index_at_589_nm": 3.59, "refractive_index_at_589_nm_by_polarisation": {"at 37° from a": 2.79, "at 51° from c": 3.77, "along b": 4.08}, "birefringence_at_long_wavelengths": 0.482, "birefringence_at_589_nm": 1.291, "abbe_number": null, "onset_of_direct_absorption_at_1_per_μm_eV": 1.87, "onset_above_band_gap_eV": 0.07, "onset_of_direct_absorption_at_10_per_μm_eV": 2.22, "direct_absorption_at_589_nm_per_μm": 4.7, "efficiency_of_an_ideal_solar_cell_0.5_μm_thick_by_direct_absorption_percent": 24.2}, "structure": {"cell": {"a": 6.977, "b": 12.913, "c": 6.861, "beta": 104.36}, "sites": [["Sb", "4g", 0, 0.1658, 0], ["At", "4i", 0.239, 0, 0.2817], ["Br", "8j", 0.2677, 0.1775, 0.7544]], "relaxed_in": "r²SCAN+rVV10", "starting_structure": "a guess, made by putting other elements into another crystal's structure, with its cell estimated from like compounds, by learned potentials and a fit to DFT's volumes"}, "ground_state": {"method": "r²SCAN+rVV10", "program": "dft", "energy_above_hull_meV_per_atom": 24, "magnetic_order": "none"}, "notes_on_the_results": {"notes": ["Every transition is moved up by 0.31 eV, which without the coupling would make the least direct gap 2.20 eV, as in HSE06. The coupling narrows r²SCAN's least direct gap by 0.35 eV, to 1.53 eV, which the shift makes 1.85 eV. It narrows r²SCAN's band gap by 0.40 eV, and the same change turns the 2.20 eV in HSE06 into 1.80 eV.", "The absorption at 589 nm is rough: near that height above the edge, a sum on this k-mesh without the coupling is up to 30% off the converged absorption. The absorption that is given below without the coupling is the converged one.", "Some polarisation reaches 1 per μm at 1.85 eV, and at 2.11 eV all of them do, a spread of 0.27 eV. The first polarisation lies at 50° from c and the last at 36° from a, 90° apart.", "Up to 9 eV, the mean ε₂, smoothed by 0.1 eV, has a peak of 10 at 3.1 eV.", "Light of 589 nm lies above the direct gap, so the index there is the real part of a complex one, which we haven't tested and which can change fast with the wavelength. The mean index rises by 0.2415 from 656 to 486 nm, for an Abbe number of 10.7, which doesn't count, since the crystal absorbs at or near those wavelengths.", "Sunlight (AM1.5G) offers 19.8 mA/cm² above the band gap of 1.80 eV, of which a film 500 nm thick on a mirror, with no reflection at its front, absorbs 17.6 by direct transitions. With only the radiative loss of a perfect absorber with that gap, a film's efficiency would be 24.2%.", "Without the coupling, by the same functional and shift, absorption would reach 1 per μm at 2.27 eV, which is 0.07 eV above its band gap of 2.20 eV; the spread between polarisations would be 0.43 eV; the index at 589 nm would be 3.11; a film's efficiency would be 16.5%."]}, "run_times": {"this_property": ["r²SCAN single point, 2 runs (8 atoms): 8 s (36 k-points) and 19 s (135 k-points) on 4 vCPUs (AMD EPYC).", "r²SCAN single point with band energies, 2 runs (8 atoms, 36 k-points): 8 s (bands at 11 k-points) and 16 s (bands at 66 k-points) on 4 vCPUs (AMD EPYC).", "HSE06 single point with band energies (8 atoms, 36 k-points, bands at 3 k-points): 25 s on 16 vCPUs (AMD EPYC).", "r²SCAN+SOC single point with band energies (8 atoms, 36 k-points, with a search for the band edges over many further k-points): 2.0 min on 16 vCPUs (AMD EPYC).", "r²SCAN+SOC single point with independent-particle optics (8 atoms, 36 k-points, 972-point k-mesh for the optics, 102 empty bands): 24 min on 16 vCPUs (AMD EPYC).", "r²SCAN single point with independent-particle optics (8 atoms, 36 k-points, 972-point k-mesh for the optics, 51 empty bands): 83 s on 16 vCPUs (AMD EPYC).", "r²SCAN single point with independent-particle optics (8 atoms, 60 k-points, 51 empty bands, k·p interpolation between the k-points): 4.4 min on 4 vCPUs (AMD EPYC).", "Together these used 7.7 vCPU-hours."]}}